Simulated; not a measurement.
{"formula": "MgPt4", "space_group": "I4/m", "property": "Bader charges", "method": {"name": "r²SCAN, with Bader's analysis of the density", "program": "our DFT code", "known_error": "In our tests on over 100 crystals, our DFT code's and VASP's mean charges of an element differed by 0.01 e in the median, and by about 0.3 e at most, in perchlorates, where our DFT code's match a calculation with all the electrons."}, "notes": ["A Bader charge is not an oxidation state: in a salt it's usually smaller, and in an alloy it also counts how the atoms share the space.", "Our own script averages the atoms' charges, and gives any maximum of the density on a bond between two like atoms of a non-metal or metalloid to those atoms.", "Electrons between the atoms, as in an electride, count as an atom's unless the density has a maximum there.", "The values leave out spin–orbit coupling."], "caution": "The crystal's structure or ground state is in some doubt; see the notes after the results.", "structure": {"cell": {"a": 6.226, "c": 3.958}, "sites": [["Mg", "2a", 0, 0, 0], ["Pt", "8h", 0.1982, 0.3959, 0]], "relaxed_in": "r²SCAN", "starting_structure": "a calculated one from the Alexandria database"}, "values": {"mean_charges_e": {"Mg": 1.65, "Pt": -0.41}, "mean_basin_volumes_Å3": {"Mg": 5.0, "Pt": 17.9}}, "ground_state": {"method": "r²SCAN", "program": "our DFT code", "energy_above_hull_meV_per_atom": 84, "magnetic_order": "ferromagnetic", "kind_of_order_is_decided_in_this_method": false}, "notes_on_the_results": {"notes": ["The remaining notes are on the crystal's structure and ground state.", "The magnetic order is undecided, since the lowest states are too close to rank with confidence. DFT often gives a metal weak moments that the real one lacks, so this one's may not be real.", "The moments vanish in a run with spin–orbit coupling, so the magnetic order that is given may exist only without it."]}, "run_times": {"this_property": ["Our DFT code, r²SCAN single point with Bader charges (5 atoms, 1,215 k-points, spin-polarised): 60 s on 4 vCPUs (AMD EPYC)."]}}